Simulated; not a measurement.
{"formula": "CH6Br3CaP", "space_group": "P1", "property": "relaxed structure and formation energy", "method": {"name": "r²SCAN+rVV10", "program": "dft", "known_error": "On molecular and organic crystals with hydrogen in our tests, none with a Hubbard U, it put 14 formation energies 0.1 eV per atom below their measured enthalpies, and made volumes 5% too small, on average. Its competing phases and elements may have used any of our builds. Put on one zero, their energies agreed within 0.13 meV per atom in nine of ten, but about one magnetic run in fifty ended in another state."}, "notes": ["The hull is built from a list of measured and predicted phases of these elements, in the same method. Most of those were relaxed by a learned potential and then loosely by DFT, which in a few left the potential's cell as it was.", "The formation energy leaves out zero-point energy, which matters with so much hydrogen.", "The groups are judged by their atoms' distances, and leave out bonds to metals.", "A label such as Ca1 counts that element's sites, in the structure's order.", "Our list of phases has no other structure of this formula, so none was compared.", "The gap in r²SCAN+rVV10 is typically 20 to 30% too narrow, by our tests."], "caution": "Some of these results are doubtful; see the notes after them.", "structure": {"cell": {"a": 7.193, "b": 8.674, "c": 14.233, "alpha": 83.69, "beta": 84.2, "gamma": 81.14}, "sites": [["Ca", "1a", 0, 0, 0], ["Ca", "1a", 0.1118, 0.49, 0.4919], ["Ca", "1a", 0.5002, -0.0022, 0.0016], ["Ca", "1a", 0.6126, 0.4909, 0.4953], ["C", "1a", 0.3127, 0.5605, 0.8995], ["C", "1a", 0.424, 0.0549, 0.3867], ["C", "1a", 0.8088, 0.0458, 0.7074], ["C", "1a", 0.8787, 0.5523, 0.1911], ["P", "1a", 0.3076, 0.9559, 0.3118], ["P", "1a", 0.3209, 0.4513, 0.7998], ["P", "1a", 0.7409, 0.4559, 0.1256], ["P", "1a", 0.7749, 0.9407, 0.6115], ["H", "1a", 0.0175, 0.4825, 0.1963], ["H", "1a", 0.1329, 0.9222, 0.3557], ["H", "1a", 0.1778, 0.5577, 0.9415], ["H", "1a", 0.1736, 0.5138, 0.7434], ["H", "1a", 0.2705, 0.0486, 0.2268], ["H", "1a", 0.3285, 0.6816, 0.8742], ["H", "1a", 0.3029, 0.2927, 0.8256], ["H", "1a", 0.412, 0.8121, 0.291], ["H", "1a", 0.3478, 0.1727, 0.3914], ["H", "1a", 0.4275, 0.5081, 0.9423], ["H", "1a", 0.4241, 0.99, 0.4566], ["H", "1a", 0.4913, 0.4582, 0.7436], ["H", "1a", 0.5603, 0.5419, 0.117], ["H", "1a", 0.5678, 0.0609, 0.3555], ["H", "1a", 0.6036, 0.8797, 0.6246], ["H", "1a", 0.6944, 0.1427, 0.715], ["H", "1a", 0.7173, 0.3058, 0.1687], ["H", "1a", 0.8112, 0.9659, 0.7722], ["H", "1a", 0.823, 0.4361, 0.0339], ["H", "1a", 0.8078, 0.5652, 0.2617], ["H", "1a", 0.7781, 0.0363, 0.5256], ["H", "1a", 0.8923, 0.6678, 0.1548], ["H", "1a", 0.9433, 0.0911, 0.693], ["H", "1a", 0.92, 0.8145, 0.603], ["Br", "1a", 0.1941, 0.231, 0.0669], ["Br", "1a", 0.2844, -0.002, 0.8414], ["Br", "1a", 0.269, 0.7787, 0.0997], ["Br", "1a", 0.3035, 0.7204, 0.5631], ["Br", "1a", 0.3976, 0.4932, 0.3351], ["Br", "1a", 0.3843, 0.2666, 0.5922], ["Br", "1a", 0.7202, 0.2349, 0.9149], ["Br", "1a", 0.7186, 0.9957, 0.1613], ["Br", "1a", 0.804, 0.7664, 0.9373], ["Br", "1a", 0.8298, 0.7338, 0.4143], ["Br", "1a", 0.8353, 0.4853, 0.6537], ["Br", "1a", 0.9172, 0.2702, 0.4163]], "relaxed_in": "r²SCAN+rVV10", "before_relaxation": {"source": "a calculated one from the Alexandria database", "space_group": "P1", "cell": {"a": 7.386, "b": 8.665, "c": 15.436, "alpha": 85.11, "beta": 85.63, "gamma": 82.25}, "sites": [["Ca", "1a", 0, 0, 0], ["Ca", "1a", 0.1684, 0.4892, 0.4936], ["Ca", "1a", 0.4998, 0.0006, 0.0002], ["Ca", "1a", 0.6673, 0.4944, 0.4948], ["C", "1a", 0.3154, 0.5535, 0.871], ["C", "1a", 0.4379, 0.0299, 0.3683], ["C", "1a", 0.8286, 0.0242, 0.7114], ["C", "1a", 0.8867, 0.5425, 0.1953], ["P", "1a", 0.2981, 0.9608, 0.2939], ["P", "1a", 0.3643, 0.4401, 0.7781], ["P", "1a", 0.7499, 0.4585, 0.1255], ["P", "1a", 0.8438, 0.9422, 0.6078], ["H", "1a", 0.0303, 0.4933, 0.1829], ["H", "1a", 0.1216, 0.946, 0.333], ["H", "1a", 0.1761, 0.5413, 0.8985], ["H", "1a", 0.236, 0.4907, 0.7154], ["H", "1a", 0.2755, 0.0617, 0.2171], ["H", "1a", 0.3249, 0.6772, 0.851], ["H", "1a", 0.3528, 0.2795, 0.8013], ["H", "1a", 0.3709, 0.8104, 0.2702], ["H", "1a", 0.3858, 0.1515, 0.3801], ["H", "1a", 0.4142, 0.5105, 0.9198], ["H", "1a", 0.4325, 0.9558, 0.4296], ["H", "1a", 0.54, 0.4558, 0.7387], ["H", "1a", 0.5675, 0.5331, 0.1299], ["H", "1a", 0.5788, 0.0223, 0.3392], ["H", "1a", 0.6865, 0.8724, 0.5964], ["H", "1a", 0.7104, 0.1153, 0.7141], ["H", "1a", 0.744, 0.2969, 0.1473], ["H", "1a", 0.8123, 0.9322, 0.7639], ["H", "1a", 0.8139, 0.4767, 0.0376], ["H", "1a", 0.8407, 0.5145, 0.2634], ["H", "1a", 0.8658, 0.0574, 0.5382], ["H", "1a", 0.8705, 0.6697, 0.1806], ["H", "1a", 0.9543, 0.0753, 0.7186], ["H", "1a", 0.9968, 0.8265, 0.6019], ["Br", "1a", 0.1998, 0.2253, 0.0711], ["Br", "1a", 0.2729, 0.0094, 0.8537], ["Br", "1a", 0.2744, 0.7729, 0.0838], ["Br", "1a", 0.369, 0.7167, 0.5664], ["Br", "1a", 0.4407, 0.5029, 0.3479], ["Br", "1a", 0.4448, 0.2637, 0.5789], ["Br", "1a", 0.7216, 0.2359, 0.9242], ["Br", "1a", 0.7245, 0.9968, 0.1497], ["Br", "1a", 0.7961, 0.7737, 0.9369], ["Br", "1a", 0.8936, 0.7333, 0.4227], ["Br", "1a", 0.896, 0.4863, 0.6428], ["Br", "1a", 0.9611, 0.2721, 0.4232]]}}, "values": {"formation_energy_eV_per_atom": -0.761, "energy_above_hull_meV_per_atom": 7, "cohesive_energy_eV_per_atom": 3.42, "band_gap_eV": 4.93, "gap_is_direct": false, "least_direct_gap_eV": 4.94, "density_g_per_cm3": 2.51, "volume_Å3_per_atom": 18.1, "magnetic_order": "none", "covalent_groups_of_non_metals_per_formula_unit": {"CH6P": 1}, "dimensions_of_bonding": 1, "is_polar": true, "nearest_neighbours_Å": {"C–H": 1.09, "P–H": 1.39, "H–Br": 2.56, "Ca–Br": 2.87}, "neighbours": {"Ca1, Ca2, Ca3 and Ca4": "6 Br at 2.87 to 2.91 Å [CaBr₆ octahedron, angles 83 to 99°]", "C1, C2, C3 and C4": "3 H at 1.09 Å and 1 P at 1.78 Å", "P1, P2, P3 and P4": "3 H at 1.39 to 1.41 Å and 1 C at 1.78 Å", "H1, H3, H6, H9, H10, H11, H14, H16, H18, H20, H22 and H23": "1 C at 1.09 Å", "H2, H4, H5, H7, H8, H12, H13, H15, H17, H19, H21 and H24": "1 P at 1.39 to 1.41 Å", "Br1, Br2, Br3, Br5, Br7, Br8, Br9, Br10, Br11 and Br12": "1 H at 2.56 to 2.79 Å and 2 Ca at 2.87 to 2.90 Å (Ca–Br–Ca 77 to 78°)", "Br4": "2 H at 2.77 and 2.85 Å and 2 Ca at 2.91 Å (Ca–Br–Ca 77°)", "Br6": "2 Ca at 2.89 and 2.90 Å (77° apart)"}, "shortest_distances_of_other_pairs_Å": {"Ca–Ca": 3.58}, "lowest_mixture_of_other_formulas": [{"formula": "PH4Br", "space_group": "P4/nmm", "share_of_atoms": 0.375, "formation_energy_eV_per_atom": -0.229, "structure_is_from": "the Materials Project"}, {"formula": "C4H12PBr", "space_group": "P6_3mc", "share_of_atoms": 0.375, "formation_energy_eV_per_atom": -0.288}, {"formula": "CaBr2", "space_group": "R-3m", "share_of_atoms": 0.25, "formation_energy_eV_per_atom": -2.298, "structure_is_from": "Alexandria"}], "energy_above_that_mixture_meV_per_atom": 7}, "notes_on_the_results": {"notes": ["DFT reaches this structure both by itself and after a learned potential has taken the relaxation's first steps. No distortion of lower symmetry was looked for, except any that an order of spins or orbitals brings, so the crystal may be unstable against one.", "The crystal's relaxation moved far from the starting structure.", "Through its 6 Br, each Ca shares faces with 2 Ca. That count leaves out C and P.", "The strongest bonds, judged by their lengths, form chains and separate CH₆P groups, and the shortest contact between those is H–Br at 2.56 Å. Between atoms other than H it is P–Br at 3.45 Å.", "The formation energy is relative to fcc Ca, graphite, black P (measured enthalpies usually start from red P or else from white P, which lies higher), H₂ molecules and solid Br₂.", "The CaBr₂ in the mixture lies 7 meV per atom below a measured form, which is in space group Pnnm (COD 4031227).", "No moments survive from a start with parallel spins.", "The band gap is indirect, from the zone-boundary point k = (0, 0.5, 0.5) to Γ. The least direct gap lies at the zone-boundary point k = (0, 0.5, 0.5). Here k is in the reciprocal axes of the conventional cell."]}, "run_times": {"relaxation_and_ground_state": ["The learned potential PET-MAD, first guess at the structure, which DFT may not use (48 atoms): 36 s on 4 vCPUs (AMD EPYC).", "r²SCAN+rVV10 single point, 2 runs (48 atoms, 12 k-points, spin-polarised): 36 to 39 s each on 16 vCPUs (Intel Xeon).", "r²SCAN+rVV10 relaxation, 6 runs (48 atoms): from 26 s (18 k-points, 2 steps) to 2.0 min (18 k-points, 9 steps) on 16 vCPUs (Intel Xeon), summing to 6.3 min.", "r²SCAN+rVV10 single point with band energies, 3 runs (48 atoms, 18 k-points): from 36 s (bands at 15 k-points) to 95 s (bands at 59 k-points) on 16 vCPUs (Intel Xeon), summing to 3.6 min.", "Together these used 3.0 vCPU-hours."]}}